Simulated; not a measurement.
{"formula": "Zr4RhPd", "space_group": "P4/mcc", "property": "optical response and colour of a metal", "method": {"name": "r²SCAN", "program": "dft", "known_error": "In our tests on 21 metals, its reflectance near 633 nm missed the measured one by 4 percentage points in the median, but by 19 to 28 in copper, TiN and AuAl₂, and in an earlier test by 38 in VN."}, "notes": ["The spectrum is that of independent particles, without local fields or spin–orbit coupling. The free electrons' damping isn't calculated, but taken as 0.1 eV. The transitions between bands are smeared by 0.1 eV, and their lifetimes, which would smooth peaks and dips, are left out.", "A reflectance is a flat surface's at normal incidence, and the colour is that of its mirror reflection in daylight. They and ε are means over polarisations. The film is free-standing and has that mean ε, and the sunlight is AM1.5G. The sphere is far smaller than the wavelength, and a value for a range is a mean over photon energy.", "The lowest plasmon is taken as the first energy at which ε₁ rises through zero with an ε₂ under 2, or under 5 if that zero is sharp. The strongest peak of energy loss can lie far higher. Over 8 eV ε₁ often grazes zero, so the plasmon can be many eV wide, and another zero could have counted. Its energy hasn't been tested against measurement."], "structure": {"cell": {"a": 6.591, "c": 5.521}, "sites": [["Zr", "8m", 0.1567, 0.3334, 0], ["Rh", "2a", 0, 0, 0.25], ["Pd", "2c", 0.5, 0.5, 0.25]], "relaxed_in": "r²SCAN", "starting_structure": "a calculated one from the Alexandria database"}, "values": {"unscreened_plasma_energy_of_free_electrons_eV": 2.71, "least_unscreened_plasma_energy_over_polarisations_eV": 2.59, "polarisation_of_plasmon_and_onset": "along c", "lowest_plasmon_eV": 13.27, "interband_onset_eV": null, "reflectance_percent": {"450 nm": 53, "550 nm": 60, "633 nm": 61, "650 nm": 61}, "permittivity_at_633_nm": {"ε1": -5.5, "ε2": 24}, "interband_ε2": {"0.5 eV": 111, "0.75 eV": 72, "1 eV": 47, "1.25 eV": 39, "1.5 eV": 34, "2 eV": 23, "3 eV": 13, "5 eV": 9.0}, "plasmonic_quality_−ε1/ε2_at_633_nm": 0.23, "colour_CIELAB": {"L*": 82, "a*": -1, "b*": 6, "C*": 6}, "sunlight_absorbed_by_an_opaque_piece_percent": 36, "daylight_through_a_10_nm_film_percent": 21, "width_of_hyperbolic_range_eV": 0.0, "absorption_of_a_small_sphere_in_water_um2_per_um3": {"400 to 700 nm": 16, "700 to 1350 nm": 4.1}, "mean_interband_ε2_from_800_to_2500_nm": 56}, "ground_state": {"method": "r²SCAN", "program": "dft", "energy_above_hull_meV_per_atom": 10, "magnetic_order": "none"}, "notes_on_the_results": {"notes": ["The free electrons' plasma energy is 2.71 eV (2.6 across c and 2.9 along c). The plasmon is given for light polarised along c, where the crystal conducts best. That polarisation's ε₁ first rises through zero at 0.80 eV, but with an ε₂ of 58 that is too damped to count as a plasmon. The lowest zero that is sharp, or has little loss, is the plasmon at 13.27 eV.", "For light polarised along c, the ε₂ of the transitions between bands is already over 1 at 0.3 eV, the lowest energy that is looked at, so no onset is given. A clear window, in which it stays under 1 just above the plasmon, is looked for only where the plasmon lies under 5 eV.", "At 633 nm, depending on the polarisation, it reflects 59% across c and 66% along c, a contrast of 7 points.", "The absorption of a small sphere of it in water has no strong, clear peak between 0.5 and 5 eV, but rises to 58 μm² per μm³ by 5 eV. The sphere's plasmon needs ε₁ near −3.5 and a small ε₂.", "From 0.80 eV to 1.30 eV, ε₁ is negative for one polarisation and positive for another, and that is the widest of several such stretches. But to count as hyperbolic it has to be larger in size than ε₂ in both, and no such range is 0.05 eV wide. Within that stretch it comes nearest at 1.00 eV, where ε is −21 + 47i across c and 3.3 + 51i along c.", "The remaining notes are on the crystal's structure and ground state.", "The crystal lies 10 meV per atom above another structure of this formula, one from OQMD in space group Cmmm."]}, "run_times": {"this_property": ["r²SCAN single point with independent-particle optics (12 atoms, 250 k-points, 213 bands, k·p interpolation between the k-points): 2.7 min on 4 vCPUs (Intel Xeon)."]}}